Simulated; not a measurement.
{"formula": "CsNiI3", "space_group": "P6_3/mmc", "property": "lattice thermal conductivity", "of": {"temperature_K": 600}, "method": {"name": "the phonons' Boltzmann equation with three-phonon, four-phonon and isotope scattering but none by spins, and wave-like tunnelling between branches, on forces from r²SCAN+U+rVV10", "program": "The DFT code, phono3py 4.13 and FourPhonon 1.3, with our own scripts for the force constants", "known_error": "In our tests near 300 K, some in PBEsol, crystals that were too anharmonic for this method or had imaginary modes came out at 0.3 to 4 times the measured value."}, "notes": ["Wavevectors q are in the reciprocal axes of the conventional cell.", "The values leave out spin–orbit coupling.", "The remaining notes are on the crystal's structure and ground state.", "In our tests on five chlorides and bromides, the gap in r²SCAN with a U was up to 1.5 eV too narrow.", "With spin–orbit coupling a gap in r²SCAN+U+rVV10 is usually too narrow, so it needn't be nearer the real one than the gap without.", "r²SCAN+U+rVV10 can choose the wrong magnetic order, or give one to a crystal that really has none."], "caution": "Some of these results are doubtful; see the notes after them.", "values": {"conductivity_W_per_m_K": null}, "structure": {"cell": {"a": 7.987, "c": 6.699}, "sites": [["Cs", "2c", "1/3", "2/3", 0.25], ["Ni", "2a", 0, 0, 0], ["I", "6h", 0.84, 0.68, 0.25]], "relaxed_in": "r²SCAN+U+rVV10 (U = 2.4 eV on Ni)", "starting_structure": "a measured one from the Crystallography Open Database"}, "ground_state": {"method": "r²SCAN+U+rVV10", "program": "dft", "energy_above_hull_meV_per_atom": 0, "magnetic_order": "antiferromagnetic"}, "notes_on_the_results": {"notes": ["The conductivity isn't settled, since in displacements as large as thermal motion's at 600 K the cubic forces are 39.5% of the harmonic ones, and we trust force constants of the lattice at rest only up to 30%. The fitted force constants give no imaginary phonon.", "Its phonons' widths are on average 13.7% of their frequencies, where we trust this perturbation theory only up to 8%. Without four-phonon scattering, whose calculated rates are unsure once they are so high, the mean width would be 7.2%. The solution itself came to 0.30 W/(m K), as a mean over directions. That and the figures below may be far off, and count as no values. In our tests, crystals that were too anharmonic mostly came out at 0.4 to 0.9 times their measured conductivities, but CuI at 4 times. The force constants were fitted to the forces in 34 randomly displaced supercells, with Born charges found by perturbation theory with PBEsol+U, on the crystal as relaxed in that, with a U of 6.2 eV on Ni.", "By direction, the solution came to 0.20 W/(m K) in the plane of a and b, and 0.51 along c.", "The forces are those of the antiferromagnetic state that was calculated, at 0 K. Its spins then have less symmetry than the crystal, so the fit averages the force constants over their domains, and misses the harmonic forces by 0.8%. Heat that the spins carry is left out, and so is their scattering of phonons. That scattering would lower the lattice's part, above all where the spins are disordered. In our test at 300 K, MnF₂, MnO and MnTe, and NiO and Fe₂O₃ with a U, came out at 0.7 to 1.4 times their measured conductivities, but Cr₂O₃ at 3.4 times.", "The heat capacity is 1.11 MJ/(m³ K). In displacements as large as classical thermal motion's, the cubic forces are 39% of the harmonic ones. The strongest bonds set that figure, which says little of a loosely held atom. Over all the modes, most of which carry little heat, the phonons' widths are on average 13.7% of their frequencies, and would be 7.2% without four-phonon scattering. Four-phonon collisions make 33% of the scattering of those that carry the heat.", "Half of the heat is carried by phonons below 27 cm⁻¹, and nine tenths below 80, in a spectrum that reaches 175 and whose widest gap runs from 94 to 109. Half is carried by free paths of over 2.9 nm, in modes that hold 2.6% of the heat capacity. Half is carried by phonons that are faster than 1.4 km/s, and half by those that live longer than 1.7 ps. These medians follow whichever modes still carry the heat, so more scattering can raise them. Those figures are of the mean over directions. In the worst one, half of the heat is carried by modes that hold 0.44% of the heat capacity, and the carriers' velocities have a median component that way of 1.1 km/s, and their lifetimes a median of 3.6 ps. In the best, those are 2.4%, 1.4 km/s and 1.4 ps.", "By frequency, in steps of 20 cm⁻¹ from zero, the shares of the heat are 35, 29, 14, 13, 3, 1 and 3%, with 3% above 140. By branch, counted from the lowest at each wavevector, the first 6 carry 20, 24, 18, 1, 3 and 2%, and the other 24 together 32%.", "These are the 8 modes with the largest shares of the heat on this mesh of 891 wavevectors, each with its number of equivalent wavevectors, its frequency, speed and lifetime, and their joint share: branch 3 at q = (1/9, 0, 0), ×6, 13 cm⁻¹, 2.4 km/s, 11 ps, 4.0%; branch 2 at q = (1/9, 0, 1/11), ×12, 12 cm⁻¹, 1.7 km/s, 12 ps, 3.4%; branch 3 at q = (1/9, 0, 1/11), ×12, 15 cm⁻¹, 2.1 km/s, 5.8 ps, 2.8%; branch 2 at q = (1/9, 1/9, 1/11), ×12, 14 cm⁻¹, 2.3 km/s, 5.3 ps, 2.4%; branch 2 at q = (1/9, 0, 0), ×6, 8 cm⁻¹, 1.4 km/s, 17 ps, 2.0%; branch 1 at q = (2/9, 1/9, 1/11), ×24, 16 cm⁻¹, 2.2 km/s, 2.5 ps, 1.7%; branch 1 at q = (2/9, 0, 1/11), ×12, 15 cm⁻¹, 2.3 km/s, 4.1 ps, 1.7%; branch 3 at q = (0, 0, 1/11), ×2, 13 cm⁻¹, 2.8 km/s, 11 ps, 1.7%. The modes nearest Γ also stand for the longer waves that the mesh misses, so their shares, and those of the lowest frequencies, depend on the mesh. The four-phonon rates are sampled at random, so the lifetime and share of a mode that is scattered mostly that way can be far off.", "It would be 48% higher without four-phonon scattering, the same with one isotope of each element, and the same by relaxation times. Tunnelling between modes gives 28% of it, or 0.09 W/(m K), which is left out of the shares of the heat above. Our own correction for the longest sound waves, which phono3py's mesh samples poorly, gives 5% of the conductivity. In grains of 100 nm, whose walls scatter every phonon, it is 0.29 W/(m K), or 97% as much. That includes 0.09 W/(m K) of tunnelling, which was calculated again with the walls' scattering added to the modes' widths. Of the heat in those grains, tunnelling aside, half is carried below 28 cm⁻¹ and nine tenths below 80, and the lowest three branches carry 60%. With tunnelling, the conductivity within such a grain is 0.19 W/(m K) along a, 0.19 along b and 0.49 along c. Tunnelling isn't calculated again for the mean values without four-phonon scattering and with one isotope of each element, but is held at 0.09 W/(m K).", "By the fitted force constants, the lowest optical mode at Γ is 33 cm⁻¹, moving the atoms mostly perpendicular to c, with 100% of its kinetic energy on I; and the lowest mode of the waves that double the cell, at M, is 13 cm⁻¹, moving the atoms mostly along c, with 84% of its kinetic energy on I and 13% on Ni. Under 40 cm⁻¹ the fit can be off by tens of cm⁻¹, and can hide a weak instability. A mode can be low because its atoms are heavy, so these shares needn't show which atom is held most loosely.", "At 600 K its phonons are strongly damped. Heat then also shifts their frequencies, which is left out, and can change the value by a third or more.", "A separate calculation of its harmonic spectrum, by frozen waves, found no imaginary mode at its own wavevectors.", "The remaining notes are on the crystal's structure and ground state.", "The ground state's band edges weren't searched for again with spin–orbit coupling, so its gap with that may be too wide."]}, "run_times": {"this_property": ["Drawing of randomly displaced supercells: 1 s on 4 vCPUs (AMD EPYC).", "r²SCAN+U+rVV10 single point, 38 runs (spin-polarised): from 37 s (60 atoms, 3 k-points) to 4.5 min (100 atoms, 2×2×2 k-mesh) on 16 vCPUs (AMD EPYC), summing to 54 min.", "PBEsol+U single point (20 atoms, 18 k-points, spin-polarised): 30 s on 4 vCPUs (AMD EPYC).", "PBEsol+U relaxation, 2 runs (20 atoms, spin-polarised): 14 s (18 k-points, 5 steps) and 19 s (60 k-points, 2 steps) on 16 vCPUs.", "PBEsol+U single point with band energies, 2 runs (20 atoms, 60 k-points, spin-polarised): 14 s (bands at 4 k-points) and 45 s (bands at 36 k-points) on 16 vCPUs (AMD EPYC).", "PBEsol+U DFPT permittivity and Born charges with their ground state (20 atoms, 36 k-points, further k-points of its own for the field's response, spin-polarised): 2.8 min on 16 vCPUs (AMD EPYC).", "phono3py and FourPhonon, phonon Boltzmann transport with three-phonon scattering and randomly sampled four-phonon processes, after a fit of force constants to given forces (10 atoms, 891 three-phonon q-points): 2.9 min on 16 vCPUs (AMD EPYC).", "Together these used 16 vCPU-hours."]}}